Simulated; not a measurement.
{"formula": "SbF3", "space_group": "P2_12_12_1", "property": "refractive index and optical absorption", "method": {"name": "r²SCAN by independent particles, moved to HSE06's gap, without excitons, local fields, phonons or spin–orbit coupling", "program": "dft", "known_error": "In our tests on 54 crystals with direct gaps over 1.2 eV, it missed the refractive index measured below the gap by 3% on average, while Abbe numbers were about a quarter too high, and absorption near the edge was often only half the measured."}, "notes": ["Local fields would lower the index and the absorption most for light polarised perpendicular to its chains. If p, d or f levels of Sb form a band edge, spin–orbit coupling mixes them, which can brighten a weak or forbidden transition, though not one that parity forbids, and can shrink the spread between polarisations.", "The onsets rest on HSE06's gap, which is too narrow in such halides, and leave out excitons, which lower a real edge and so take back part of that error. In our tests on five, that gap lay from 1.5 eV under the measured edge of absorption to 0.3 above it.", "The remaining notes are on the crystal's structure and ground state.", "The gap of a halide in r²SCAN is typically 25 to 35% too narrow, by our tests."], "caution": "Some of these results are doubtful; see the notes after them.", "values": {"refractive_index_at_long_wavelengths": 1.67, "electronic_permittivity": 2.77, "refractive_index_at_589_nm": 1.69, "refractive_index_at_589_nm_by_polarisation": {"along a": 1.65, "along b": 1.71, "along c": 1.71}, "birefringence_at_long_wavelengths": 0.054, "birefringence_at_589_nm": 0.062, "abbe_number": 36, "onset_of_direct_absorption_at_1_per_μm_eV": 6.26, "onset_above_band_gap_eV": 0.2, "onset_of_direct_absorption_at_10_per_μm_eV": 6.37, "direct_absorption_at_589_nm_per_μm": 0, "efficiency_of_an_ideal_solar_cell_0.5_μm_thick_by_direct_absorption_percent": 0.0}, "measured": ["Measured on SbF3 (Ama2): refractive index 1.574 (at 589 nm, least principal value).", "Measured on SbF3 (Ama2): refractive index 1.62 (at 589 nm, middle principal value).", "Measured on SbF3 (Ama2): refractive index 1.587 (powder, at 589 nm, least principal value, grain immersion in white light).", "Measured on SbF3 (Ama2): refractive index 1.667 (at 589 nm, greatest principal value)."], "structure": {"cell": {"a": 4.503, "b": 7.565, "c": 7.622}, "sites": [["Sb", "4a", 0.1063, 0.236, 0.2426], ["F", "4a", 0.1439, 0.8394, 0.0761], ["F", "4a", 0.1904, 0.4964, 0.1889], ["F", "4a", 0.2641, 0.229, 0.91]], "relaxed_in": "r²SCAN", "starting_structure": "a calculated one from the Open Quantum Materials Database"}, "ground_state": {"method": "r²SCAN", "program": "dft", "energy_above_hull_meV_per_atom": 5, "magnetic_order": "none"}, "notes_on_the_results": {"notes": ["Every transition is moved up by 0.80 eV, which makes the least direct gap 6.06 eV, as in HSE06. That is also its band gap.", "The transition across r²SCAN's least direct gap, at Γ, is weak: its Kane energy 2|p|²/m is 0.02 eV, as a mean over polarisations (0.00 along a, 0.06 along b and 0.00 along c). The first transition at that point whose mean Kane energy is 1 eV or more lies 0.34 eV higher.", "Some polarisation reaches 1 per μm at 6.23 eV, and at 6.36 eV all of them do, a spread of 0.13 eV. By axis, it is first reached at 6.36 eV along a, 6.23 eV along b and 6.26 eV along c.", "Up to 13 eV, the mean ε₂, smoothed by 0.1 eV, has peaks of 5.4 at 7.0 eV and 3.3 at 9.5 eV.", "Spin–orbit coupling, which is left out, narrows the least direct gap by 0.06 eV, and may move the onsets by as much.", "The remaining notes are on the crystal's structure and ground state.", "The crystal lies 5 meV per atom above another structure of this formula, a measured one (COD 1527327) in space group Ama2, made of separate SbF₃ molecules."]}, "run_times": {"this_property": ["HSE06 single point with band energies (16 atoms, 36 k-points, bands at 7 k-points): 35 s on 16 vCPUs (Intel Xeon).", "r²SCAN single point with independent-particle optics (16 atoms, 60 k-points, 30-point k-mesh for the optics, 126 bands, k·p interpolation between the k-points): 43 s on 4 vCPUs (AMD EPYC).", "r²SCAN single point with independent-particle optics (16 atoms, 60 k-points, 1 k-point for the optics, 33 empty bands): 19 s on 4 vCPUs (AMD EPYC).", "Together these used 13 vCPU-minutes."]}}